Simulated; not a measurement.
{"formula": "Ba2GeTe2Se2", "space_group": "P2_1/m", "property": "point defect", "of": {"defect": "interstitial H"}, "method": {"name": "r²SCAN+rVV10 supercell at one k-point, searched from several starting structures in PBEsol, corrected for its size, and set against HSE06's band edges", "program": "VASP 6.6.1, with our DFT code for the band edges and the permittivity, and pydefect 0.10.1 for the correction"}, "notes": ["Charges from +1 to −1 were calculated, in a supercell of 56 atoms whose images lie 12.3 Å apart. There, at one mean-value k-point, away from Γ, VASP relaxed eleven defect structures with PBEsol, and then, with r²SCAN+rVV10, the best at each charge that the defect held. A relaxation stops, often at its first step in the second functional, once it is predicted to gain under 4 meV more in the first or 8 meV in the second, and that gain is counted. One that runs out of steps may have up to 50 meV left. The size correction (after Kumagai and Oba) uses a static permittivity of 11.3 to 14.1 by axis.", "H₂ is taken as no richer than at 1000 K and 1 bar, and all else is at 0 K.", "Only its likeliest places were calculated, so a lower one may have been missed. Only the nearest neighbours are listed, so longer bonds may be left out.", "The remaining notes are on the crystal's structure and ground state.", "Without spin–orbit coupling, a narrow gap in r²SCAN+rVV10 of a compound of Sb, Te, Hg or Tl can be too wide as well as too narrow.", "With spin–orbit coupling a gap in r²SCAN+rVV10 is usually too narrow, so it needn't be nearer the real one than the gap without."], "caution": "Some of these results are doubtful; see the notes after them.", "values": {"host_band_gap_eV": 1.55, "stable_charges": [1, -1], "further_charges_may_be_stable": true, "transition_levels": [{"charges": "+1/-1", "above_valence_band_eV": 0.82, "below_conduction_band_eV": 0.73}], "formation_energy_with_fermi_level_at_valence_band_top_eV": {"+1": 0.83, "-1": 2.47}, "formation_energy_with_fermi_level_in_mid_gap_eV": 1.61, "growth_for_these_energies": {"favours_the_defect": "most", "chemical_potentials_from_elements_at_0_K_eV": {"H": -0.71}, "in_equilibrium_with": ["H₂ gas at 1000 K and 1 bar"]}}, "structure": {"cell": {"a": 7.429, "b": 7.211, "c": 9.296, "beta": 108.36}, "sites": [["Ba", "2e", 0.219, 0.25, 0.0546], ["Ba", "2e", 0.2292, 0.25, 0.5568], ["Ge", "2e", 0.7856, 0.25, 0.1989], ["Te", "2e", 0.6062, 0.25, 0.3955], ["Te", "2e", 0.6144, 0.25, 0.9112], ["Se", "4f", 0.0039, 0.0041, 0.7458]], "relaxed_in": "r²SCAN+rVV10", "starting_structure": "a calculated one from the Materials Project"}, "ground_state": {"method": "r²SCAN+rVV10", "program": "our DFT code", "energy_above_hull_meV_per_atom": 0, "magnetic_order": "none"}, "notes_on_the_results": {"notes": ["Aligned by the mean electrostatic potential, HSE06's valence-band top lies 0.24 eV below r²SCAN+rVV10's, and its conduction-band bottom 0.19 eV above r²SCAN+rVV10's, whose gap is 1.11 eV with the supercell's settings. These values leave out spin–orbit coupling, which narrows the ground state's gap by 0.11 eV. Unless it is said below, a deep level stays put while those edges move, so its depth changes by that edge's shift.", "The level (+1/−1) takes more than one electron at once, but there the charge 0 lies 0.07 eV higher with its electron self-trapped (and its self-interaction taken out), so near that a negative U isn't shown.", "At a charge of +1, it has 1 Te at 1.68 Å. At a charge of −1, it has 1 Te at 1.79 Å.", "The following capture's numbers are only for information, and aren't settled, since one of its two states is never stable. At a charge of 0 the defect can capture a hole from the valence-band top, which frees 0.89 eV. The atoms then move, by 8.3 amu^½ Å in mass-weighted distance, and give 0.61 eV to phonons, so the emission peaks at 0.28 eV. Of that relaxation, 0.13 eV is the correction for the cell's size, mostly for the ions' polarisation beyond it. The motion and its forces are only those within the cell. By the forces that set off that motion, the phonons' mean energy is 17 meV, and so the Huang–Rhys factor is 36. That makes the band 0.24 eV wide at half its height in the cold, and 0.43 eV at 300 K. The two states' parabolas cross 0.03 eV up, which is the classical barrier to capture without light. Any error in HSE06's gap passes into these energies. This capture is at the level (+1/0), 0.89 eV above the valence-band top and 0.67 eV below the conduction-band bottom. That isn't among the levels above, since the state at a charge of 0 misses being stable by 0.07 eV where it comes nearest. In that state the electron traps itself. 26% of its orbital is on one Ge, with 38% in all on two Te and 16% in all on two Se nearby. The Ge's 2 bonds to Se, of 2.33 Å, lengthen by 0.06 Å, and its 2 bonds to Te, of 2.54 to 2.69 Å, lengthen by between 0.12 and 0.26 Å. The Ge moves 0.18 Å relative to those neighbours.", "H is bonded at −1 as it is at +1, so it isn't a hydride there, and the two electrons are on the host.", "With the Fermi level at the valence-band top, the formation energy is 1.72 eV at a charge of 0. By these runs that charge is never stable."], "on_the_method": {"known_error": "This sort of defect wasn't checked systematically, but donors' levels deeper than 0.1 eV were 0.4 eV from measured ones on average, and anion vacancies' 0.6 eV; formation energies were 0.5 eV off for Schottky and Frenkel pairs, nearly all in halides, and a like calculation of neutral oxygen vacancies was 0.8 eV off."}}, "run_times": {"this_property": ["Our DFT code, r²SCAN single point (14 atoms, 24 k-points): 16 s on 4 vCPUs (AMD EPYC).", "Our DFT code, r²SCAN single point (14 atoms, 90 k-points): 15 s on 16 vCPUs (AMD EPYC).", "Our DFT code, r²SCAN single point with band energies (14 atoms, 24 k-points, bands at 75 k-points): 16 s on 16 vCPUs (AMD EPYC).", "Our DFT code, r²SCAN single point with band energies (14 atoms, 24 k-points, bands at 22 k-points): 26 s on 4 vCPUs (AMD EPYC).", "Our DFT code, HSE06 single point with band energies (14 atoms, 36 k-points, bands at 3 k-points): 3.2 min on 32 vCPUs (AMD EPYC).", "Our DFT code, r²SCAN single point with band energies (14 atoms, 40 k-points, bands at 4 k-points): 19 s on 4 vCPUs (AMD EPYC).", "Our DFT code, r²SCAN DFPT Γ-point phonons, permittivity and Born charges with their ground state (14 atoms, 60 k-points, further k-points of its own for the field's response): 3.7 min on 16 vCPUs (AMD EPYC).", "pydefect, finite-size charge corrections, 15 runs: 2 to 4 s each on 4 vCPUs, summing to 39 s.", "Its runs, timed or not, include those on the perfect crystal, and any on an element, but not those behind its hull of competing phases."]}}